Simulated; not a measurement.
{"formula": "HfZrTiNi2Pd2As4", "space_group": "Pm", "property": "band gap", "method": {"name": "HSE06, without phonons or spin–orbit coupling, but for the values that name the coupling", "program": "dft", "known_error": "In our tests HSE06 closed several narrow gaps, of up to 0.3 eV, and an optical one of 0.75 eV. A zero can also be false where the real crystal has a lower symmetry."}, "structure": {"cell": {"a": 6.389, "b": 3.814, "c": 7.468, "beta": 91.13}, "sites": [["Hf", "1a", 0, 0, 0], ["Zr", "1b", 0.4419, 0.5, 0.4987], ["Ti", "1a", 0.5054, 0, 0.8645], ["Ni", "1a", 0.1136, 0, 0.633], ["Ni", "1b", 0.833, 0.5, 0.7387], ["Pd", "1a", 0.6072, 0, 0.2488], ["Pd", "1b", 0.3167, 0.5, 0.1231], ["As", "1a", 0.1787, 0, 0.3241], ["As", "1a", 0.7406, 0, 0.574], ["As", "1b", 0.2118, 0.5, 0.798], ["As", "1b", 0.7162, 0.5, 0.0411]], "relaxed_in": "r²SCAN", "starting_structure": "a calculated one from the Open Quantum Materials Database"}, "values": {"band_gap_eV": 0.0, "band_gap_with_spin_orbit_eV": 0.0}, "ground_state": {"method": "r²SCAN", "program": "dft", "energy_above_hull_meV_per_atom": 29, "band_gap_eV": 0.0, "band_gap_with_spin_orbit_eV": 0.0, "magnetic_order": "none"}, "notes_on_the_results": {"notes": ["The valence and conduction bands overlap, by at least 0.58 eV.", "When HSE06 is made self-consistent with spin–orbit coupling, any gap is still under 0.05 eV."]}, "run_times": {"this_property": ["HSE06 single point with band energies (11 atoms, 105 k-points, bands at 15 k-points): 68 s on 16 vCPUs (Intel Xeon).", "HSE06+SOC single point with band energies (11 atoms, 105 k-points, bands at 5 k-points): 9.4 min on 32 vCPUs (Intel Xeon).", "Together these used 5.3 vCPU-hours."]}}